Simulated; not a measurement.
{"formula": "CaLa3Y3", "space_group": "P-1", "property": "magnetic moments under pressure", "method": {"name": "r²SCAN, from cells of slightly less and more volume with the shape and atoms relaxed, at 0 K", "program": "dft", "known_error": "In our tests of r²SCAN on three strongly magnetic metals, the net moment's fall with pressure was within 12% of the measured one in two of them, but three times too small in YFe₂, and in 29 crystals whose d ln m/d ln V was 1 or more, another meta-GGA found no magnetic order in half, and typically differed by a factor of two in the rest."}, "caution": "The crystal's structure or ground state is in some doubt; see the notes after the results.", "values": {"log_moment_slope_with_log_volume": 1.34, "hydrostatic_bulk_modulus_GPa": 28.0}, "structure": {"cell": {"a": 6.527, "b": 8.853, "c": 9.603, "alpha": 85.25, "beta": 90.03, "gamma": 68.8}, "sites": [["Ca", "2i", 0.0491, 0.0772, 0.3233], ["La", "2i", 0.0981, 0.6362, 0.3932], ["La", "2i", 0.1999, 0.7783, 0.0406], ["La", "2i", 0.3785, 0.0744, 0.8177], ["Y", "2i", 0.2384, 0.3619, 0.1016], ["Y", "2i", 0.3336, 0.5024, 0.7486], ["Y", "2i", 0.4646, 0.2228, 0.4609]], "relaxed_in": "r²SCAN", "starting_structure": "a calculated one from the Alexandria database"}, "ground_state": {"method": "r²SCAN", "program": "dft", "energy_above_hull_meV_per_atom": 48, "magnetic_order": "antiferromagnetic"}, "notes_on_the_results": {"notes": ["With 2% less and more volume (steps of 0.02 in ln V), and the shape and atoms relaxed, in the same magnetic order, the pressure changes by +0.58 and −0.54 GPa, which is a bulk modulus of 28.0 GPa. Each 1% of volume changes a by 0.32%, b by 0.36% and c by 0.31%, and the angles too.", "The integral of the spin density's size, which is 0.51 μB per atom, changes by −2.68% when squeezed and by +2.66% when stretched, so d ln m/d ln V is 1.34.", "The remaining notes are on the crystal's structure and ground state.", "DFT often gives a metal weak moments that the real one lacks, so this one's may not be real."]}, "run_times": {"this_property": ["r²SCAN relaxation in a fixed cell, 9 runs (28 atoms, 96 k-points, spin-polarised): from 4.9 min (1 step) to 22 min (6 steps) on 16 vCPUs (Intel Xeon), summing to 2.0 h."]}}